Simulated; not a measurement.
{"formula": "BiSbS3", "space_group": "C2/m", "property": "electric field gradients and quadrupole couplings", "method": {"name": "r²SCAN+rVV10", "program": "dft", "known_error": "In our tests on 74 crystals, 83 quadrupole couplings of various elements lay typically 10% from the measured ones, and within 25% four times in five, though small ones can be far off."}, "notes": ["The gradients are for atoms at rest. Vzz is the tensor's principal value of largest size. A coupling is the size of eQVzz/h, for the isotope's tabulated quadrupole moment Q (Stone, IAEA, INDC(NDS)-0833, 2021, and for Bi arXiv:2503.19488). A site's number counts its element's sites in the structure's order. The gradients are calculated with harder PAW data than usual, which can change the gradients at elements other than Bi by about a tenth.", "Spin–orbit coupling is left out, which can move the gradients at and beside Bi and Sb. In our tests it moved some heavy elements' by next to nothing, and Bi's in Bi₂Se₃ by over half.", "The remaining notes are on the crystal's structure and ground state.", "Without spin–orbit coupling, a narrow gap in r²SCAN+rVV10 of a compound of Sb, Te, Hg or Tl can be too wide as well as too narrow."], "caution": "Some of these results are doubtful; see the notes after them.", "structure": {"cell": {"a": 17.034, "b": 3.859, "c": 7.879, "beta": 99.75}, "sites": [["Bi", "4i", 0.2234, 0, 0.2393], ["Sb", "4i", 0.4461, 0, 0.3], ["S", "4i", 0.0275, 0, 0.2209], ["S", "4i", 0.1825, 0, 0.5975], ["S", "4i", 0.3396, 0, 0.0383]], "relaxed_in": "r²SCAN+rVV10", "starting_structure": "a calculated one from the Alexandria database"}, "values": {"sites": {"Bi": {"Vzz_1e21_V_per_m2": 17.5, "asymmetry": 0.34, "Vzz_axis": "along c", "isotope": "209Bi", "quadrupole_coupling_size_MHz": 179, "highest_NQR_line_MHz": 29.5}, "Sb": {"Vzz_1e21_V_per_m2": -15.5, "asymmetry": 0.16, "isotope": "121Sb", "quadrupole_coupling_size_MHz": 204, "highest_NQR_line_MHz": 60.9}, "S1": {"Vzz_1e21_V_per_m2": -14.9, "asymmetry": 0.56, "isotope": "33S", "quadrupole_coupling_size_MHz": 25.0, "highest_NQR_line_MHz": 13.1}, "S2": {"Vzz_1e21_V_per_m2": -6.84, "asymmetry": 0.11, "isotope": "33S", "quadrupole_coupling_size_MHz": 11.5, "highest_NQR_line_MHz": 5.75}, "S3": {"Vzz_1e21_V_per_m2": -11.1, "asymmetry": 0.94, "isotope": "33S", "quadrupole_coupling_size_MHz": 18.6, "highest_NQR_line_MHz": 10.6}}}, "ground_state": {"method": "r²SCAN+rVV10", "program": "dft", "energy_above_hull_meV_per_atom": 89, "magnetic_order": "none"}, "notes_on_the_results": {"notes": ["By Löwdin's projections, Bi's p orbital along the axis of Vzz holds 0.71 electrons, and the two across it 0.74 each on average. These counts move charge from anions to cations, so they compare only between sites with like neighbours, and to about 0.03 electron. In our tests an imbalance of under 0.2 electron followed the gradient poorly.", "Where the asymmetry is near 1, Vzz's sign and axis say little.", "The remaining notes are on the crystal's structure and ground state.", "Another structure of this formula, one from the Materials Project in space group Pnma, lies 87 meV per atom below the crystal."]}, "run_times": {"this_property": ["r²SCAN+rVV10 single point with electric field gradients (10 atoms, 160 k-points, 800 eV cutoff): 19 s on 16 vCPUs (AMD EPYC).", "r²SCAN+rVV10 single point (10 atoms, 160 k-points): 9 s on 16 vCPUs (AMD EPYC).", "Together these used 7.5 vCPU-minutes."]}}